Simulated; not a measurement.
{"formula": "Pd3Zn2Si", "space_group": "Cmmm", "property": "electric field gradients and quadrupole couplings", "method": {"name": "r²SCAN", "program": "our DFT code", "known_error": "In our tests on 74 crystals, 83 quadrupole couplings of various elements lay typically 10% from the measured ones, and within 25% four times in five, though small ones can be far off."}, "notes": ["The gradients are for atoms at rest. Vzz is the tensor's principal value of largest size. A coupling is the size of eQVzz/h, for the isotope's tabulated quadrupole moment Q (Stone, IAEA, INDC(NDS)-0833, 2021). A site's number counts its element's sites in the structure's order."], "caution": "Some of these results are doubtful; see the notes after them.", "structure": {"cell": {"a": 4.201, "b": 12.637, "c": 6.274}, "sites": [["Pd", "4k", 0, 0, 0.2563], ["Pd", "8n", 0, 0.3267, 0.2724], ["Zn", "2b", 0.5, 0, 0], ["Zn", "2c", 0.5, 0, 0.5], ["Zn", "4i", 0, 0.1665, 0], ["Si", "4j", 0, 0.1587, 0.5]], "relaxed_in": "r²SCAN", "starting_structure": "a calculated one from the Alexandria database"}, "values": {"sites": {"Pd1": {"Vzz_1e21_V_per_m2": -1.17, "asymmetry": 0.78, "isotope": "105Pd", "quadrupole_coupling_size_MHz": 18.6, "highest_NQR_line_MHz": 5.1}, "Pd2": {"Vzz_1e21_V_per_m2": 1.6, "asymmetry": 0.69, "isotope": "105Pd", "quadrupole_coupling_size_MHz": 25.5, "highest_NQR_line_MHz": 7.09}, "Zn1": {"Vzz_1e21_V_per_m2": 2.48, "asymmetry": 0.08, "Vzz_axis": "along b", "isotope": "67Zn", "quadrupole_coupling_size_MHz": 7.32, "highest_NQR_line_MHz": 2.19}, "Zn2": {"Vzz_1e21_V_per_m2": -1.42, "asymmetry": 0.21, "Vzz_axis": "along c", "isotope": "67Zn", "quadrupole_coupling_size_MHz": 4.18, "highest_NQR_line_MHz": 1.24}, "Zn3": {"Vzz_1e21_V_per_m2": -1.12, "asymmetry": 0.27, "Vzz_axis": "along b", "isotope": "67Zn", "quadrupole_coupling_size_MHz": 3.31, "highest_NQR_line_MHz": 0.98}, "Si": {"Vzz_1e21_V_per_m2": 0.41, "asymmetry": 0.95}}}, "ground_state": {"method": "r²SCAN", "program": "our DFT code", "energy_above_hull_meV_per_atom": 50, "magnetic_order": "none"}, "repeats": [{"of": "a calculation of field gradients", "report": ["Electric field gradients at Zn, by VASP in r²SCAN, for the crystal at rest. Vzz is the tensor's principal value of largest size, in 10²¹ V/m², and η its asymmetry. C_Q is the size of eQVzz/h, for ⁶⁷Zn, which has spin 5/2 and Q = +122 mb. Every atom is held where it was in our DFT code's calculation of the field gradients.", "Zn1: Vzz = +2.44 along b and η = 0.10, so ⁶⁷Zn has C_Q = 7.19 MHz and its highest NQR line at 2.15 MHz.", "Zn2: Vzz = −1.18 along c and η = 0.22, so ⁶⁷Zn has C_Q = 3.48 MHz and its highest NQR line at 1.03 MHz.", "Zn3: Vzz = −1.06 along b and η = 0.46, so ⁶⁷Zn has C_Q = 3.11 MHz and its highest NQR line at 0.900 MHz.", "Of these sites Zn1 counts, since its gradient is the largest.", "Vzz at other sites: Pd1 −0.82, Pd2 +1.64, Si +0.39 (with η = 0.89, so of unsure sign). Vzz at Pd1 is unsure, since it changes much with the k-points.", "In our tests in r²SCAN, gradients of over 10²¹ V/m² differed between the two codes by 2.5% in the median, and by 14% or more at one site in ten.", "The number of sites follows from the structure, which the repeat holds, so it isn't checked."]}], "notes_on_the_results": {"notes": ["The gradient at Pd1 and Pd2 is what is left of large parts that cancel. In our repeats of gradients over 0.3 × 10²¹ V/m² that passed our other checks, our DFT code's and VASP's sizes differed by over a quarter at 3 of 36 sites of Pd and 12 of 55 of Pt.", "At Pd1, Pd2 and Si, a coarser mesh of k-points may change the gradient by up to a quarter, or by 0.04 × 10²¹ V/m² where it is small.", "Where the asymmetry is near 1, Vzz's sign and axis say little."]}, "run_times": {"this_property": ["Our DFT code, r²SCAN single point with electric field gradients (12 atoms, 1,050 k-points): 9 s on 16 vCPUs (AMD EPYC).", "Our DFT code, r²SCAN single point with electric field gradients (12 atoms, 540 k-points): 28 s on 4 vCPUs (AMD EPYC).", "Together these used 4.3 vCPU-minutes."]}}